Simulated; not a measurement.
{"series": "recombinative desorption, as the cover of the other sites changes (reaction: Br* + H* → HBr(g); crystal: Si; face: (001)-2×1; at the two atoms of one dimer (Si–Br and Si–H))", "what_changes": "the cover of the other sites", "about": "These values are gathered from the members' own records, and the series may have further members that aren't given here. A pair of members is compared in the methods that have both. The methods disagree on it if two put it in opposite orders, each by more than any stated margin, and it's otherwise too close to tell if one is within that margin. Signs are counted likewise. A percentage is null where the mean size is within the margin. Agreement between methods doesn't show that they're right.", "quantities": [{"quantity": "the largest rise on the whole way from the reactants to the products, any desorption included, in eV", "methods_and_checks": [{"for": ["H"], "about": "Plane-wave PAW DFT on slabs in the DFT code, with no zero-point terms. A learned potential proposed the structures, r²SCAN+rVV10 converged them, and any other method is a single point on those. This sort of step missed our check against measurements. Against 6 measured barriers to the desorption of H₂ from Si, Ge and diamond, and of HCl and HBr from Ge, with zero-point terms added and the lowest of our mechanisms for each, r²SCAN+rVV10 was off by 0.33 eV on average (15% of their mean size), and too high in 4. On the same structures the error was 0.34 eV (15%) in HSE06-D3(BJ), 0.43 eV (19%) in rev-vdW-DF2, 0.49 eV (21%) in RPBE. Of 8 differences over 0.3 eV between those cases, r²SCAN+rVV10 had the right sign in 8, and was off by 0.63 eV (39%) on average. Most of the references rest on desorption peaks with an assumed prefactor, and are uncertain by about 15%. The largest misses, on diamond, are each for one mechanism. RPBE has no dispersion term, so can put a state that dispersion binds, as it does a large adsorbed molecule, far too high. The methods' agreement is therefore also counted without it. A value “on a cluster” is a hybrid's on the slab, corrected to the named method on a cluster that is cut from it, and so isn't independent of that hybrid's."}, {"for": ["none"], "about": "Plane-wave PAW DFT on slabs in the DFT code, with no zero-point terms. A learned potential proposed the structures, r²SCAN+rVV10 converged them, and any other method is a single point on those. This sort of step missed our check against measurements. Against 6 measured barriers to the desorption of H₂ from Si, Ge and diamond, and of HCl and HBr from Ge, with zero-point terms added and the lowest of our mechanisms for each, r²SCAN+rVV10 was off by 0.33 eV on average (15% of their mean size), and too high in 4. On the same structures the error was 0.34 eV (15%) in HSE06-D3(BJ), 0.43 eV (19%) in rev-vdW-DF2, 0.49 eV (21%) in RPBE. Of 8 differences over 0.3 eV between those cases, r²SCAN+rVV10 had the right sign in 8, and was off by 0.63 eV (39%) on average. Most of the references rest on desorption peaks with an assumed prefactor, and are uncertain by about 15%. The largest misses, on diamond, are each for one mechanism. RPBE has no dispersion term, so can put a state that dispersion binds, as it does a large adsorbed molecule, far too high. The methods' agreement is therefore also counted without it."}], "members": [{"member": "H", "note": "Its own record lists a doubt.", "r²SCAN+rVV10": 3.15, "CCSD(T) on a cluster": 3.1, "HSE06-D3(BJ)": 3.15, "rev-vdW-DF2": 2.89, "RPBE": 2.68, "ωB97M-V on a cluster": 3.21}, {"member": "none", "note": "No saddle was found. Its own record lists a doubt.", "r²SCAN+rVV10": 3.0, "HSE06-D3(BJ)": 2.97, "rev-vdW-DF2": 2.73, "RPBE": 2.36}], "agreement": {"margin": 0.03, "all methods but CCSD(T) on a cluster and RPBE and ωB97M-V on a cluster": {"on_each_member's_sign": {"agree": 2, "disagree": 0}, "on_each_pair's_order": {"agree": 1, "disagree": 0}}, "all methods": {"on_each_member's_sign": {"agree": 2, "disagree": 0}, "on_each_pair's_order": {"agree": 1, "disagree": 0}}, "HSE06-D3(BJ) against r²SCAN+rVV10": {"on_each_member's_sign": {"agree": 2, "disagree": 0}, "on_each_pair's_order": {"agree": 1, "disagree": 0}, "mean_difference": -0.015, "mean_absolute_difference_as_percent_of_the_mean_size": 0.5, "mean_absolute_difference_in_changes_between_members_as_percent_of_their_mean_size": 20.0}, "rev-vdW-DF2 against r²SCAN+rVV10": {"on_each_member's_sign": {"agree": 2, "disagree": 0}, "on_each_pair's_order": {"agree": 1, "disagree": 0}, "mean_difference": -0.265, "mean_absolute_difference_as_percent_of_the_mean_size": 8.6, "mean_absolute_difference_in_changes_between_members_as_percent_of_their_mean_size": 6.7}, "RPBE against r²SCAN+rVV10": {"on_each_member's_sign": {"agree": 2, "disagree": 0}, "on_each_pair's_order": {"agree": 1, "disagree": 0}, "mean_difference": -0.555, "mean_absolute_difference_as_percent_of_the_mean_size": 18.0, "mean_absolute_difference_in_changes_between_members_as_percent_of_their_mean_size": 113.3}}}, {"quantity": "the reaction energy, in eV", "methods_and_checks": [{"for": ["H"], "about": "Plane-wave PAW DFT on slabs in the DFT code, with no zero-point terms. A learned potential proposed the structures, r²SCAN+rVV10 converged them, and any other method is a single point on those. This sort of step missed our check against measurements. Against 6 measured barriers to the desorption of H₂ from Si, Ge and diamond, and of HCl and HBr from Ge, with zero-point terms added and the lowest of our mechanisms for each, r²SCAN+rVV10 was off by 0.33 eV on average (15% of their mean size), and too high in 4. On the same structures the error was 0.34 eV (15%) in HSE06-D3(BJ), 0.43 eV (19%) in rev-vdW-DF2, 0.49 eV (21%) in RPBE. Of 8 differences over 0.3 eV between those cases, r²SCAN+rVV10 had the right sign in 8, and was off by 0.63 eV (39%) on average. Most of the references rest on desorption peaks with an assumed prefactor, and are uncertain by about 15%. The largest misses, on diamond, are each for one mechanism. RPBE has no dispersion term, so can put a state that dispersion binds, as it does a large adsorbed molecule, far too high. The methods' agreement is therefore also counted without it. A value “on a cluster” is a hybrid's on the slab, corrected to the named method on a cluster that is cut from it, and so isn't independent of that hybrid's."}, {"for": ["none"], "about": "Plane-wave PAW DFT on slabs in the DFT code, with no zero-point terms. A learned potential proposed the structures, r²SCAN+rVV10 converged them, and any other method is a single point on those. This sort of step missed our check against measurements. Against 6 measured barriers to the desorption of H₂ from Si, Ge and diamond, and of HCl and HBr from Ge, with zero-point terms added and the lowest of our mechanisms for each, r²SCAN+rVV10 was off by 0.33 eV on average (15% of their mean size), and too high in 4. On the same structures the error was 0.34 eV (15%) in HSE06-D3(BJ), 0.43 eV (19%) in rev-vdW-DF2, 0.49 eV (21%) in RPBE. Of 8 differences over 0.3 eV between those cases, r²SCAN+rVV10 had the right sign in 8, and was off by 0.63 eV (39%) on average. Most of the references rest on desorption peaks with an assumed prefactor, and are uncertain by about 15%. The largest misses, on diamond, are each for one mechanism. RPBE has no dispersion term, so can put a state that dispersion binds, as it does a large adsorbed molecule, far too high. The methods' agreement is therefore also counted without it."}], "members": [{"member": "H", "note": "Its own record lists a doubt.", "r²SCAN+rVV10": 3.15, "CCSD(T) on a cluster": 3.1, "HSE06-D3(BJ)": 3.15, "rev-vdW-DF2": 2.89, "RPBE": 2.55, "ωB97M-V on a cluster": 3.21}, {"member": "none", "note": "Its own record lists a doubt.", "r²SCAN+rVV10": 3.0, "HSE06-D3(BJ)": 2.97, "rev-vdW-DF2": 2.73, "RPBE": 2.36}], "agreement": {"margin": 0.03, "all methods but CCSD(T) on a cluster and RPBE and ωB97M-V on a cluster": {"on_each_member's_sign": {"agree": 2, "disagree": 0}, "on_each_pair's_order": {"agree": 1, "disagree": 0}}, "all methods": {"on_each_member's_sign": {"agree": 2, "disagree": 0}, "on_each_pair's_order": {"agree": 1, "disagree": 0}}, "HSE06-D3(BJ) against r²SCAN+rVV10": {"on_each_member's_sign": {"agree": 2, "disagree": 0}, "on_each_pair's_order": {"agree": 1, "disagree": 0}, "mean_difference": -0.015, "mean_absolute_difference_as_percent_of_the_mean_size": 0.5, "mean_absolute_difference_in_changes_between_members_as_percent_of_their_mean_size": 20.0}, "rev-vdW-DF2 against r²SCAN+rVV10": {"on_each_member's_sign": {"agree": 2, "disagree": 0}, "on_each_pair's_order": {"agree": 1, "disagree": 0}, "mean_difference": -0.265, "mean_absolute_difference_as_percent_of_the_mean_size": 8.6, "mean_absolute_difference_in_changes_between_members_as_percent_of_their_mean_size": 6.7}, "RPBE against r²SCAN+rVV10": {"on_each_member's_sign": {"agree": 2, "disagree": 0}, "on_each_pair's_order": {"agree": 1, "disagree": 0}, "mean_difference": -0.62, "mean_absolute_difference_as_percent_of_the_mean_size": 20.2, "mean_absolute_difference_in_changes_between_members_as_percent_of_their_mean_size": 26.7}}}]}